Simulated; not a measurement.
{"formula": "Y2NbPt4Ge3", "space_group": "P-4m2", "property": "orbital make-up of the electronic states", "method": {"name": "r²SCAN, with Löwdin's projections of the states", "program": "our DFT code", "known_error": "In our tests on 61 crystals, our DFT code and VASP agreed within 0.05 eV on a centre and 1 point on a share nine times in ten, but another choice of orbitals often changes a share by 10 to 60% of itself, and typically moves a centre by 0.1 eV, or by 0.3 for an early metal's d and 0.7 for a metal's p."}, "notes": ["Our DFT code projects the states on free atoms' orbitals, made orthogonal by Löwdin's method, and our own script averages over energy, so counts and shares are approximate.", "A shell's centre is the mean energy of the middle 80% of its filled states, over all its element's atoms, and its marks are the means around their 10% and 90% points. Its count includes its share of the bonds, so a formally empty shell has one too.", "Energies are from the Fermi level, and states are counted down to −12 eV, or −17 for Y 4d, Nb 4d, Ge 4s and Ge 4p. A shell may have gaps between its marks, so its centre is a mean and needn't be a level. Weight in a distant band can pull a mark far out, and the centre too.", "Densities of states are of both spins, and are converged to about 5%, except beside narrow peaks and in dips. Those at the Fermi level are averaged over about 0.1 eV, so beside a steep edge they take in its tail.", "The rest of the states lies in shells that aren't named, such as most elements' outer s, or in no orbital, as between the atoms. Most metals' empty p shells aren't projected on, so their neighbours' counts and shares take in part of that weight.", "The d shell of Y is wide enough to take in part of the neighbours' states, so its weight in the filled states and at the Fermi level can be too high.", "These states are calculated without spin–orbit coupling, which would split Pt 5d."], "values": {"filled_shells": {"Y 4d": {"electrons_per_atom": 2.0, "centre_eV": -2.64, "lower_mark_eV": -7.6, "upper_mark_eV": -0.3}, "Nb 4d": {"electrons_per_atom": 4.3, "centre_eV": -2.77, "lower_mark_eV": -6.0, "upper_mark_eV": -0.4}, "Pt 5d": {"electrons_per_atom": 8.9, "centre_eV": -4.2, "lower_mark_eV": -5.9, "upper_mark_eV": -2.2}, "Ge 4s": {"electrons_per_atom": 1.4, "centre_eV": -9.64, "lower_mark_eV": -11.0, "upper_mark_eV": -3.3}, "Ge 4p": {"electrons_per_atom": 3.0, "centre_eV": -3.99, "lower_mark_eV": -6.5, "upper_mark_eV": -0.8}}, "states_at_the_fermi_level_per_eV_per_atom": 0.57, "mean_states_per_eV_per_atom_in_ranges_from_the_fermi_level": {"−1.5 to 0 eV": 0.56, "−0.3 to 0 eV": 0.61, "0 to 0.3 eV": 0.43, "0 to 1.5 eV": 0.45}, "shares_at_the_fermi_level_percent": {"Pt 5d": 33, "Y 4d": 25, "Ge 4p": 16, "Nb 4d": 11, "Ge 4s": 1, "the rest": 14}, "states_at_the_fermi_level_per_eV_per_atom_of_its_element": {"Y 4d": 0.71, "Nb 4d": 0.62, "Pt 5d": 0.47, "Ge 4s": 0.021, "Ge 4p": 0.31}}, "structure": {"cell": {"a": 4.154, "c": 10.839}, "sites": [["Y", "2g", 0, 0.5, 0.2673], ["Nb", "1a", 0, 0, 0], ["Pt", "1c", 0.5, 0.5, 0.5], ["Pt", "1d", 0, 0, 0.5], ["Pt", "2g", 0, 0.5, 0.8595], ["Ge", "1b", 0.5, 0.5, 0], ["Ge", "2g", 0, 0.5, 0.6373]], "relaxed_in": "r²SCAN", "starting_structure": "a calculated one from the Alexandria database"}, "ground_state": {"method": "r²SCAN", "program": "our DFT code", "energy_above_hull_meV_per_atom": 64, "magnetic_order": "none"}, "notes_on_the_results": {"notes": ["Within 1.5 eV of the Fermi level the density of states, per eV and atom and averaged over about 0.1 eV, is highest (0.75) at +1.20 eV. Within 1.5 eV of the Fermi level it is lowest (0.26) at +0.70 eV."]}, "run_times": {"this_property": ["Our DFT code, r²SCAN single point with density of states (10 atoms, 324 k-points, 1,536-point k-mesh for the density of states): 28 s on 16 vCPUs (AMD EPYC)."]}}